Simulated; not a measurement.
{"series": "Capture at the levels of Ti_Hf–v_O in monoclinic HfO₂", "what_changes": "the charge", "about": "These values are gathered from the members' own records, and the series may have further members that aren't given here. A pair of members is compared in the methods that have both. The methods disagree on it if two put it in opposite orders, each by more than any stated margin, and it's otherwise too close to tell if one is within that margin. Signs are counted likewise. A percentage is null where the mean size is within the margin. Agreement between methods doesn't show that they're right.", "quantities": [{"quantity": "the level above the valence band, in eV", "methods_and_checks": ["DFT, in supercells of 120 to 224 sites, with the screened hybrid HSE06, r²SCAN with 1/ε∞ of exact exchange (DD-r²SCAN), the middle-range hybrid HISS and plain r²SCAN. Each has its own band edges and its own curves, along the line between the two charges' minima. A small v is a vacancy. HSE06's levels passed their lab check, missing 55 measured ones, mostly in Si, Ge and GaN, by 0.13 eV on average (10% of the gap), while HISS's and r²SCAN's failed it. HSE06's differences within a host missed by 0.14 eV, nearly their own mean size, its only three in oxides were about 0.4 eV too shallow, and no gate oxide or silicon nitride was checked."], "members": [{"member": "(+2/+1)", "HSE06": 3.09, "DD-r²SCAN": 3.4, "HISS": 3.28, "r²SCAN": 2.53}, {"member": "(+1/0)", "note": "Its own record has further notes.", "HSE06": 4.18, "DD-r²SCAN": 4.59, "HISS": 4.77, "r²SCAN": 3.44}, {"member": "(0/-1)", "note": "Its own record has further notes.", "HSE06": 4.53, "DD-r²SCAN": 5.02, "HISS": 5.19, "r²SCAN": 3.74}, {"member": "(-1/-2)", "note": "It lies on site 1 of O's 2 kinds (4 Hf at a mean 2.20 Å in the crystal).", "HSE06": 5.2, "DD-r²SCAN": 5.57, "HISS": 5.78, "r²SCAN": 4.33}], "agreement": {"margin": 0.03, "all methods": {"on_each_member's_sign": {"agree": 4, "disagree": 0}, "on_each_pair's_order": {"agree": 6, "disagree": 0}}, "DD-r²SCAN against HSE06": {"on_each_member's_sign": {"agree": 4, "disagree": 0}, "on_each_pair's_order": {"agree": 6, "disagree": 0}, "mean_difference": 0.395, "mean_absolute_difference_as_percent_of_the_mean_size": 9.3, "mean_absolute_difference_in_changes_between_members_as_percent_of_their_mean_size": 8.7}, "HISS against HSE06": {"on_each_member's_sign": {"agree": 4, "disagree": 0}, "on_each_pair's_order": {"agree": 6, "disagree": 0}, "mean_difference": 0.505, "mean_absolute_difference_as_percent_of_the_mean_size": 11.9, "mean_absolute_difference_in_changes_between_members_as_percent_of_their_mean_size": 21.3}, "r²SCAN against HSE06": {"on_each_member's_sign": {"agree": 4, "disagree": 0}, "on_each_pair's_order": {"agree": 6, "disagree": 0}, "mean_difference": -0.74, "mean_absolute_difference_as_percent_of_the_mean_size": 17.4, "mean_absolute_difference_in_changes_between_members_as_percent_of_their_mean_size": 14.7}}}, {"quantity": "the mean of the two charges' relaxation energies, in eV", "methods_and_checks": ["DFT, in supercells of 120 to 224 sites, with the screened hybrid HSE06, r²SCAN with 1/ε∞ of exact exchange (DD-r²SCAN), the middle-range hybrid HISS and plain r²SCAN. Each has its own band edges and its own curves, along the line between the two charges' minima. A small v is a vacancy. These missed their lab check: 20 in HSE06, mostly in GaN, were too large by 0.17 eV on average (53% of their mean), as an offset and not a factor, though changes within a host were good to 28%."], "members": [{"member": "(+2/+1)", "HSE06": 1.04, "HISS": 1.16, "r²SCAN": 0.91}, {"member": "(+1/0)", "note": "Its own record has further notes.", "HSE06": 1.05, "DD-r²SCAN": 1.1, "HISS": 1.2, "r²SCAN": 0.86}, {"member": "(0/-1)", "note": "Its own record has further notes.", "HSE06": 0.98, "DD-r²SCAN": 0.95, "HISS": 1.02, "r²SCAN": 0.88}, {"member": "(-1/-2)", "note": "It lies on site 1 of O's 2 kinds (4 Hf at a mean 2.20 Å in the crystal). r²SCAN's rests on an extended curve.", "HSE06": 0.81, "DD-r²SCAN": 0.85, "HISS": 0.9, "r²SCAN": 0.66}]}, {"quantity": "the classical barrier to capturing an electron, in eV, where the level is in the gap and the curves give one under 2.5", "methods_and_checks": ["DFT, in supercells of 120 to 224 sites, with the screened hybrid HSE06, r²SCAN with 1/ε∞ of exact exchange (DD-r²SCAN), the middle-range hybrid HISS and plain r²SCAN. Each has its own band edges and its own curves, along the line between the two charges' minima. A small v is a vacancy. These missed their lab check: half of 16 in HSE06 were 0.12 to 2.3 eV where the measured activation energy is under 0.09, so a high one doesn't show that the real capture is slow."], "members": [{"member": "(+2/+1)", "note": "DD-r²SCAN's, HISS's and r²SCAN's rest on an extended curve."}, {"member": "(+1/0)", "note": "Its own record has further notes. r²SCAN's rests on an extended curve.", "HSE06": 0.07, "r²SCAN": 0.03}, {"member": "(0/-1)", "note": "Its own record has further notes.", "HSE06": 0.03, "HISS": 0.08, "r²SCAN": 0.0}, {"member": "(-1/-2)", "note": "It lies on site 1 of O's 2 kinds (4 Hf at a mean 2.20 Å in the crystal). DD-r²SCAN's rests on an extended curve.", "HSE06": 0.02, "DD-r²SCAN": 0.01, "HISS": 0.0, "r²SCAN": 0.06}]}, {"quantity": "the classical barrier to capturing a hole, in eV, where the level is in the gap and the curves give one under 2.5", "methods_and_checks": ["DFT, in supercells of 120 to 224 sites, with the screened hybrid HSE06, r²SCAN with 1/ε∞ of exact exchange (DD-r²SCAN), the middle-range hybrid HISS and plain r²SCAN. Each has its own band edges and its own curves, along the line between the two charges' minima. A small v is a vacancy. These missed their lab check: half of 16 in HSE06 were 0.12 to 2.3 eV where the measured activation energy is under 0.09, so a high one doesn't show that the real capture is slow."], "members": [{"member": "(+2/+1)"}, {"member": "(+1/0)", "note": "Its own record has further notes. HSE06's is over 2.5."}, {"member": "(0/-1)", "note": "Its own record has further notes. HSE06's is over 2.5."}, {"member": "(-1/-2)", "note": "It lies on site 1 of O's 2 kinds (4 Hf at a mean 2.20 Å in the crystal). HSE06's is over 2.5."}]}]}